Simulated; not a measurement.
{"step": "CH2OH* → HCHO* + H*", "face": "NbSi₂(10-12)", "about": "Part of a network of reactions for the thermal atomic layer deposition of NbSi2 on itself. The slab was cut from the crystal at rev-vdW-DF2's lattice (a = 4.810, c = 6.607 Å), and is 7.6 Å thick, with its lowest 52% of atoms held and Si outermost. In rev-vdW-DF2 it had the lowest surface energy, by only 1 to 3%, of 24 endings of 6 low-index faces that aren't polar, each in its smallest cell, at chemical potentials midway between those of the film's equilibria with its two neighbouring solids. In rev-vdW-DF2's tests of this slab with Cl, CO and an adatom, a finer k-mesh than the energies' moved an energy of adsorption by up to 0.006 eV (0.5%), a wider cell (where the site was the same) by 0.01 eV (1.0%), and more held layers by 0.03 eV (2.5%), where the percentages are of those energies' mean size.", "method": "Plane-wave PAW DFT in our DFT code. rev-vdW-DF2 made the structures and vibrations, from starts that learned potentials proposed, and r²SCAN+rVV10, optB88-vdW and RPBE are single points on those structures. optB88-vdW is close kin to rev-vdW-DF2, so their agreement shows little, and RPBE has no dispersion, so it binds large fragments too weakly. A star marks what is adsorbed. Each fragment is alone in its cell on a clean face, where a film that grows is crowded and rough. Energies are electronic, with no zero-point energy unless they say so. The slab is Nb27Si60, with its lowest 45 atoms held, in a cell of 1.53 nm² by 22.5 Å, with a dipole correction. Its k-mesh is 2×2 shifted for structures and 3×3 shifted for energies, which are extrapolated from a Gaussian smearing of 0.2 eV. Each energy had a search for lower electronic states. rev-vdW-DF2's also tested for a magnet, and the other methods have spin only where it found one. Wavenumbers are with the slab held still, so by the reduced mass the stretch of a bond to one of its atoms is too low, by up to about half where that atom is much the lighter. Reactants and products are each at their lowest found, and apart, from runs that aren't among those timed here. Atoms count as bonded within 1.22 times the sum of their covalent radii plus 0.1 Å, and hollows of different stacking aren't told apart.", "search": "The learned potential PET-MAD began 18 scans and 40 guesses with the bonds half made, and refined the lowest, which it also tried at 24 other places. Another learned potential climbed from 32 copies of the lowest tops. DFT tried 4 of the lowest paths, and a lower one may exist. Moves between sites and conformers are taken to be faster than the step. One calculator jumped between all these structures, which is the likely cause of any warning on its trajectory's energy.", "known_errors": ["Against 15 barriers of small molecules on Ru, Rh, Ir and NiAl, derived from measurements (three are those of functionals that match molecular beams, one of them RPBE), the mean absolute error was 0.41 eV (46% of the mean size) in rev-vdW-DF2, 0.50 (55%) in r²SCAN+rVV10, 0.35 (39%) in optB88-vdW and 0.16 (18%) in RPBE. On average rev-vdW-DF2 put the 7 from the gas 0.56 eV (77%) too low, the 5 splittings on the surface 0.29 eV (31%) too low and the 3 recombinations 0.28 eV (22%) too high. In rev-vdW-DF2, 29 differences between them of over 0.2 eV (0.87 on average) were 58% off, and 86% had the right sign. So rev-vdW-DF2 missed our pass mark (0.2 eV and 25%, with differences under 50% off and 85% right in sign). RPBE met it. Trends between faces are barely tested. No measured case had a halogen, a precursor or a large ligand, or was on Mo or a silicide.", "A random 162 steps were searched again on PET-MAD alone, about three times as hard and from another seed. In rev-vdW-DF2 its top was over 0.1 eV lower (about 14% of a typical barrier) in 24, and that much higher in 11. Only 10 of the lower ones were converged saddles that lead to the products, and those were at most 0.5 eV lower.", "As a test of the program alone, VASP made r²SCAN+rVV10 single points on the same structures for 1099 steps of smaller fragments without spin. Its barriers differed from our DFT code's by a mean 0.004 eV (0.6% of their mean size), and by at most 0.03."], "outcome": "The top is a saddle that was converged on DFT's forces, with a negative curvature along its mode. DFT relaxations from its two sides gave the structures before and after it. Those could stop at 0.05 eV/Å, so either may be a shelf and no true minimum.", "top_above_the_reactants_eV": {"rev-vdW-DF2": 0.77, "r²SCAN+rVV10": 0.89, "optB88-vdW": 0.79, "RPBE": 0.87, "range": "0.12 eV, 14% of their mean size (0.12 eV without RPBE)"}, "reaction_energy_eV": {"rev-vdW-DF2": -0.67, "r²SCAN+rVV10": -0.69, "optB88-vdW": -0.73, "RPBE": -0.5, "range": "0.23 eV, 36% of their mean size (0.06 eV without RPBE)", "signs": "agree"}, "rates": {"about": "By transition-state theory, at kT/h over the highest in free energy of the top and the two sides, with no tunnelling, diffusion or count of equivalent paths. Where two fragments meet, a constant is per site, and is to be multiplied by both coverages. The adsorbate's atoms vibrate harmonically on a rigid slab, with imaginary modes and those under 50 cm⁻¹ raised to that, which understates the entropy of what is loosely bound.", "°C": [200, 300, 400], "forward": {"rev-vdW-DF2_zero_point_change_to_the_top_eV": -0.2, "rev-vdW-DF2_prefactor_over_the_top_at_300_°C_per_s": "4.0e+12", "log10_rate_constant_per_s": {"rev-vdW-DF2": [6.4, 7.5, 8.3], "r²SCAN+rVV10": [5.1, 6.5, 7.4], "optB88-vdW": [6.2, 7.3, 8.2], "RPBE": [5.4, 6.7, 7.6], "range": [1.3, 1.0, 0.9], "range_without_RPBE": [1.3, 1.0, 0.9]}}, "backward": {"rev-vdW-DF2_zero_point_change_to_the_top_eV": -0.08, "rev-vdW-DF2_prefactor_over_the_top_at_300_°C_per_s": "1.0e+13", "log10_rate_constant_per_s": {"rev-vdW-DF2": [-1.5, 1.0, 2.9], "r²SCAN+rVV10": [-3.1, -0.3, 1.8], "optB88-vdW": [-2.5, 0.3, 2.2], "RPBE": [-0.8, 1.7, 3.4], "range": [2.3, 2.0, 1.6], "range_without_RPBE": [1.6, 1.3, 1.1]}}}, "in_rev-vdW-DF2": {"apart": {"CH2OH*": "C to 1 Si; O to 1 Nb", "HCHO*": "C to 1 Si; O to 2 Nb", "H*": "H to 1 Nb and 1 Si"}, "along_the_path": {"before": {"eV_against_the_top_on_the_structures_mesh": -0.77, "parting_O4–H5_Å": 0.98, "bonded": "C to 1 Si; O to 1 Nb"}, "top": {"eV_against_the_top_on_the_structures_mesh": 0.0, "parting_O4–H5_Å": 1.44, "bonded": "C to 1 Si; O to 1 Nb; H to 1 Nb and 1 Si"}, "after": {"eV_against_the_top_on_the_structures_mesh": -0.73, "parting_O4–H5_Å": 2.96, "bonded": "C to 1 Si; O to 1 Nb; H to 1 Nb and 1 Si"}}, "at_the_top": {"bonds_to_the_slab_Å": {"C1–Si(s)": [1.92], "O4–Nb(s)": [2.16], "H5–Si(s)": [1.89], "H5–Nb(s)": [2.25]}, "own_bonds_Å": {"C1–H2": 1.1, "C1–H3": 1.1, "C1–O4": 1.44}, "bader_charge_e": -1.14, "bader_charges_e": {"C1": -0.2, "H2": 0.04, "H3": 0.03, "O4": -1.02, "H5": 0.01}, "work_function_eV": {"clean": 4.98, "with_it": 4.82}, "d_band_centre_of_the_bonded_atoms_when_clean_eV": 0.6, "largest_move_of_a_slab_atom_Å": 0.27, "wavenumbers_cm-1": "1252i 170 234 288 386 544 687 792 920 972 1139 1186 1394 2895 2952", "structure_Å": "C1 0.00 0.00 1.24; H2 0.73 -0.58 1.83; H3 -0.47 0.75 1.90; O4 -1.00 -0.88 0.70; H5 -1.94 0.02 0.09; Si(s) 0.77 0.77 -0.35; Nb(s) -0.32 -1.88 -1.08; Nb(s) -3.27 -0.72 -1.56; Si(s) -2.36 1.70 -0.68"}}, "notes_on_the_results": {"doubts": ["HCHO* moves an atom of the slab by 1.38 Å, so it doesn't simply lie on the face as that was cut."]}, "run_times": ["a search for a fragment's poses with the learned potential PET-MAD (92 atoms): 137 s on 16 vCPUs (AMD EPYC).", "a search for a step's saddles with the learned potential PET-MAD (92 atoms): 1,413 s on 16 vCPUs (Intel Xeon).", "rev-vdW-DF2 search for a saddle and its ends in our DFT code, with the learned potential PET-MAD choosing the steps, 2 runs (92 atoms): 448 to 848 s each on 16 vCPUs (AMD EPYC).", "rev-vdW-DF2 relaxation of a slab in our DFT code (87 atoms): 33 s on 16 vCPUs (AMD EPYC).", "rev-vdW-DF2 single point on a slab in our DFT code, with a search for lower electronic states, 3 runs (87 to 92 atoms): 16 to 184 s each on 16 vCPUs (AMD EPYC).", "r²SCAN+rVV10 single point on a slab in our DFT code, with a search for lower electronic states, 2 runs (87 to 92 atoms): 126 to 225 s each on 16 vCPUs (AMD EPYC, Intel Xeon).", "optB88-vdW single point on a slab in our DFT code, with a search for lower electronic states, 2 runs (87 to 92 atoms): 36 to 157 s each on 16 vCPUs (AMD EPYC, Intel Xeon).", "RPBE single point on a slab in our DFT code, with a search for lower electronic states, 2 runs (87 to 92 atoms): 31 to 99 s each on 16 vCPUs (AMD EPYC, Intel Xeon).", "searches for saddles and their ends with a learned potential, and not DFT (92 atoms): 10 s on one shared H100.", "rev-vdW-DF2 force constants of an adsorbate by finite differences in our DFT code (92 atoms): 382 s on 16 vCPUs (AMD EPYC)."]}